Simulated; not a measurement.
{"formula": "Fr2PoBr4Cl2", "space_group": "I4/mmm", "property": "spin–orbit splittings at the band edges", "method": {"name": "r²SCAN with spin–orbit coupling", "program": "dft", "known_error": "In our tests on 11 semiconductors with no atom heavier than tellurium, r²SCAN's split-off energies were typically 5% under the measured ones (in Carrier and Wei, arXiv:cond-mat/0403409), while its gaps are usually too narrow, and its spin splittings have had only one test against measurement (Sakano et al., arXiv:1205.3005)."}, "notes": ["The bands, and so the gap, were made self-consistent with spin–orbit coupling, with no atom moved.", "The crystal has an inversion, which with time reversal keeps every level twofold, so no band's spins are split.", "Coordinates of k are in the reciprocal axes of the conventional cell.", "The remaining notes are on the crystal's structure and ground state.", "Nearly all the compounds of Fr and Po from which the hull is built are copies of like elements' compounds, so a missing competing phase is likelier than usual.", "Without spin–orbit coupling, the gap in r²SCAN+rVV10 of a compound of Pb, Bi or Po can be far wider than the real one, as it is in PbTe and Bi₂Te₃.", "With spin–orbit coupling a gap in r²SCAN+rVV10 is usually too narrow, so it needn't be nearer the real one than the gap without."], "structure": {"cell": {"a": 7.696, "c": 10.942}, "sites": [["Fr", "4d", 0, 0.5, 0.25], ["Po", "2a", 0, 0, 0], ["Br", "8h", 0.2543, 0.2543, 0], ["Cl", "4e", 0, 0, 0.2393]], "relaxed_in": "r²SCAN+rVV10", "starting_structure": "a guess, made by putting other elements into another crystal's structure, with its cell estimated from like compounds, by learned potentials and a fit to DFT's volumes"}, "values": {"r²SCAN_gap_without_the_coupling_eV": 2.91, "r²SCAN_gap_with_the_coupling_eV": 2.07, "valence_top_at": "zone-boundary point k = (0.5, 0.5, 0.5)", "conduction_bottom_at": "Γ", "valence_spin_splitting_meV": 0, "valence_spin_splitting_coefficient_α_eV_Å": 0, "conduction_spin_splitting_meV": 0, "conduction_spin_splitting_coefficient_α_eV_Å": 0}, "ground_state": {"method": "r²SCAN+rVV10", "program": "dft", "energy_above_hull_meV_per_atom": 4, "magnetic_order": "none"}, "notes_on_the_results": {"notes": ["Without the coupling, the conduction edge at the zone-boundary point k = (0.5, 0, 0.5) has three levels within 1.11 eV. With it, the second pair of levels there lies 1.82 eV higher than the first, and the third 2.43 eV higher. The closest fit to one threefold level has a split-off energy of 1.89 eV. That doesn't count as a value, since levels so far apart may be unrelated, and fit by chance.", "Without the coupling, the valence edge isn't a threefold level that lies clear of the other bands, so it gets no split-off energy."]}, "run_times": {"this_property": ["r²SCAN single point, 2 runs (9 atoms): 8 s (3×3×3 k-mesh) and 15 s (5×5×5 k-mesh) on 4 vCPUs (Intel Xeon).", "r²SCAN single point with band energies, 2 runs (9 atoms, 3×3×3 k-mesh): 17 s (bands at 34 k-points) and 20 s (bands at 44 k-points) on 4 vCPUs (Intel Xeon).", "r²SCAN+SOC single point with band energies (9 atoms, 3×3×3 k-mesh, with a search for the band edges over many further k-points): 2.0 min on 16 vCPUs (Intel Xeon).", "Together these used 37 vCPU-minutes."]}}